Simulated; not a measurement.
{"formula": "NiRh5Pt6", "space_group": "Immm", "property": "plasma frequency and Fermi velocity", "method": {"name": "r²SCAN", "program": "The DFT code and BoltzTraP2 26.3.1", "known_error": "In our tests on 28 metals, its plasma frequencies missed the measured ones by 13% in the median and were mostly too high, most of all in the magnets Fe and FeSn, at 1.7 and 2.6 times the measured."}, "notes": ["BoltzTraP2 interpolated the bands from 11197 irreducible k-points. The sums over the Fermi surface are at 300 K, without spin–orbit coupling. The plasma frequency is Drude's, unscreened. All electrons are taken to have one mean free path λ, which isn't calculated. Correlations that make electrons heavier are left out.", "These are the figures of the magnetic order that is given, and can change much with that order.", "The remaining notes are on the crystal's structure and ground state.", "The magnetic orders were compared without spin–orbit coupling, which is strong on Rh, and can change which is lowest.", "r²SCAN can give a metal moments that are too large, or that the real one lacks, and can choose the wrong order."], "caution": "Some of these results are doubtful; see the notes after them.", "structure": {"cell": {"a": 3.856, "b": 7.732, "c": 11.562}, "sites": [["Ni", "2a", 0, 0, 0], ["Rh", "2d", 0.5, 0, 0.5], ["Rh", "4i", 0, 0, 0.335], ["Rh", "4j", 0.5, 0, 0.1665], ["Pt", "4h", 0, 0.2565, 0.5], ["Pt", "8l", 0, 0.2469, 0.1655]], "relaxed_in": "r²SCAN", "starting_structure": "a calculated one from the Alexandria database"}, "values": {"plasma_frequency_eV": 5.54, "rms_fermi_velocity_1e5_m_per_s": 3.63, "resistivity_times_mean_free_path_1e-16_ohm_m2": 6.71, "lowest_plasma_frequency_eV": 5.25, "highest_plasma_frequency_eV": 5.71, "resistivity_times_mean_free_path_along_best_axis_1e-16_ohm_m2": 6.3, "resistivity_times_mean_free_path_along_worst_axis_1e-16_ohm_m2": 7.54, "spin_polarisation_of_current_percent": -26}, "ground_state": {"method": "r²SCAN", "program": "dft", "energy_above_hull_meV_per_atom": 15, "magnetic_order": "ferromagnetic"}, "notes_on_the_results": {"notes": ["The plasma frequency is 5.71 eV along b, 5.65 along a and 5.25 along c, with a root mean square of 5.54.", "The resistivity times λ is 6.30 × 10⁻¹⁶ Ω m² along b, 6.43 along a and 7.54 along c, with a harmonic mean of 6.71.", "The mean plasma frequency is 3.37 eV for the majority spin and 4.40 eV for the minority spin, which add in squares. In these sums the two spins have 0.62 and 0.65 states per eV and atom, with root-mean-square velocities of 3.16 and 4.03 × 10⁵ m/s. With one relaxation time, the current's spin polarisation is 26%, in favour of the minority spin.", "These figures aren't quite converged: between the two densest k-meshes that were used, the lowest, the middle and the highest plasma frequency differ by 0.18, 0.16 and 0.17 eV, and their root mean square by 3%."]}, "run_times": {"this_property": ["r²SCAN single point with band energies, 56 runs (12 atoms, 540 k-points, spin-polarised): from 24 s (bands at 243 k-points) to 2.3 min (bands at 320 k-points) on 16 vCPUs, summing to 64 min.", "BoltzTraP2, band interpolation and Boltzmann transport, 4 runs (12 atoms): from 13 s (26 bands, 77 irreducible k-points) to 21 s (27 bands, 485 irreducible k-points) on 4 vCPUs (AMD EPYC), summing to 65 s.", "BoltzTraP2, band interpolation and Boltzmann transport, 2 runs (12 atoms, 28 bands): 94 s (3,789 irreducible k-points) and 6.8 min (11,197 irreducible k-points) on 32 vCPUs (AMD EPYC).", "Together these used 22 vCPU-hours."]}}